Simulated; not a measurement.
{"formula": "TaCuGe", "space_group": "Pnma", "property": "Bader charges", "method": {"name": "r²SCAN, with Bader's analysis of the density", "program": "our DFT code", "known_error": "In our tests on over 100 crystals, our DFT code's and VASP's mean charges of an element differed by 0.01 e in the median, and by about 0.3 e at most, in perchlorates, where our DFT code's match a calculation with all the electrons."}, "notes": ["A Bader charge is not an oxidation state: in a salt it's usually smaller, and in an alloy it also counts how the atoms share the space.", "Our own script averages the atoms' charges, and gives any maximum of the density on a bond between two like atoms of a non-metal or metalloid to those atoms.", "Electrons between the atoms, as in an electride, count as an atom's unless the density has a maximum there.", "The values leave out spin–orbit coupling."], "structure": {"cell": {"a": 6.353, "b": 3.717, "c": 7.402}, "sites": [["Ta", "4c", 0.0159, 0.25, 0.1632], ["Cu", "4c", 0.1598, 0.25, 0.5741], ["Ge", "4c", 0.2846, 0.25, 0.878]], "relaxed_in": "r²SCAN", "starting_structure": "a calculated one from the Alexandria database"}, "values": {"mean_charges_e": {"Ta": 1.06, "Cu": -0.26, "Ge": -0.8}, "mean_basin_volumes_Å3": {"Ta": 15.2, "Cu": 12.3, "Ge": 16.2}}, "ground_state": {"method": "r²SCAN", "program": "our DFT code", "energy_above_hull_meV_per_atom": 35, "magnetic_order": "none"}, "run_times": {"this_property": ["Our DFT code, r²SCAN single point with Bader charges (12 atoms, 500 k-points): 80 s on 4 vCPUs (Intel Xeon)."]}}